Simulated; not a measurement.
{"formula": "MgMn4S8", "space_group": "R-3m", "property": "Bader charges", "method": {"name": "r²SCAN, with Bader's analysis of the density", "program": "our DFT code", "known_error": "In our tests on over 100 crystals, our DFT code's and VASP's mean charges of an element differed by 0.01 e in the median, and by about 0.3 e at most, in perchlorates, where our DFT code's match a calculation with all the electrons."}, "notes": ["Sites are numbered by element in the order of the structure's list, and are given only where an element's atoms differ by 0.05 e or more.", "A Bader charge is not an oxidation state: in a salt it's usually smaller, and in an alloy it also counts how the atoms share the space.", "Our own script averages the atoms' charges, and gives any maximum of the density on a bond between two like atoms of a non-metal or metalloid to those atoms.", "Electrons between the atoms, as in an electride, count as an atom's unless the density has a maximum there.", "The remaining notes are on the crystal's structure and ground state.", "Without a U, r²SCAN can turn an insulating sulfide or selenide with moments into a metal, as r²SCAN did GaV₄S₈ in our tests, though most such metals had no gap in HSE06 either.", "r²SCAN can give a metal moments that are too large, or that the real one lacks, and can choose the wrong order."], "caution": "The crystal's structure or ground state is in some doubt; see the notes after the results.", "values": {"mean_charges_e": {"Mg": 1.7, "Mn": 1.35, "S": -0.88}, "charges_of_unlike_sites_e": {"S1": -0.69, "S2": -0.95}, "mean_basin_volumes_Å3": {"Mg": 5.2, "Mn": 9.7, "S": 25.8}}, "structure": {"cell": {"a": 6.949, "c": 17.938}, "sites": [["Mg", "3a", 0, 0, 0], ["Mn", "3b", 0, 0, 0.5], ["Mn", "9e", 0.5, 0, 0], ["S", "6c", 0, 0, 0.2623], ["S", "18h", 0.1576, 0.8424, 0.5924]], "relaxed_in": "r²SCAN", "starting_structure": "a calculated one from the Materials Project"}, "ground_state": {"method": "r²SCAN", "program": "our DFT code", "energy_above_hull_meV_per_atom": 35, "magnetic_order": "ferrimagnetic"}, "notes_on_the_results": {"notes": ["The remaining notes are on the crystal's structure and ground state.", "The Mn ions lie on a symmetry axis and, by a rough count from the net moment, may have their d level partly filled, and no run started from a Jahn–Teller distortion that alternates from ion to ion. So r²SCAN could have missed a gap that needs such a distortion, or an order of the orbitals or charges."]}, "run_times": {"this_property": ["Our DFT code, r²SCAN single point with Bader charges (13 atoms, 392 k-points, spin-polarised): 27 s on 16 vCPUs (AMD EPYC)."]}}